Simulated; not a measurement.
{"formula": "InGaO3", "space_group": "R-3", "property": "point defect", "of": {"defect": "Sn on In's site"}, "method": {"name": "r²SCAN supercell at one k-point, searched from several starting structures in PBEsol, corrected for its size, and set against HSE06's band edges", "program": "VASP 6.6.1, with our DFT code for the band edges and the permittivity, and pydefect 0.10.1 for the correction", "known_error": "Twenty donors' levels were 0.15 eV from measured ones on average, but the seven deeper than 0.1 eV were 0.4 off and the worst 1.4; formation energies were 0.5 eV off for Schottky and Frenkel pairs, nearly all in halides, and a like calculation of neutral oxygen vacancies was 0.8 eV off."}, "notes": ["Charges from +1 to −1 were calculated, in a supercell of 80 atoms whose images lie 10.5 Å apart. There, at one mean-value k-point, away from Γ, VASP relaxed eight defect structures with PBEsol, and then, with r²SCAN, the best at each charge that the defect held. A relaxation stops, often at its first step in the second functional, once it is predicted to gain under 4 meV more in the first or 8 meV in the second, and that gain is counted. One that runs out of steps may have up to 50 meV left. The size correction (after Kumagai and Oba) uses a static permittivity of 12.1 to 16.2 by axis.", "The remaining notes are on the crystal's structure and ground state.", "The gap of an oxide of Zn, Cd, In or tetravalent Sn in r²SCAN is often half the real one."], "caution": "Some of these results are doubtful; see the notes after them.", "structure": {"cell": {"a": 5.226, "c": 14.113}, "sites": [["In", "6c", 0, 0, 0.1382], ["Ga", "6c", 0, 0, 0.3504], ["O", "18f", 0.0223, 0.3797, 0.9216]], "relaxed_in": "r²SCAN", "starting_structure": "a calculated one from the Alexandria database"}, "values": {"host_band_gap_eV": 3.42, "stable_charges": [1, 0], "transition_levels": [{"charges": "+1/0", "above_valence_band_eV": 3.4, "below_conduction_band_eV": 0.02, "kind": "shallow donor"}], "formation_energy_with_fermi_level_at_valence_band_top_eV": {"+1": -3.1, "0": 0.3}, "formation_energy_with_fermi_level_in_mid_gap_eV": -1.39, "growth_for_these_energies": {"favours_the_defect": "most", "chemical_potentials_from_elements_at_0_K_eV": {"Sn": 0.0, "In": -0.42}, "in_equilibrium_with": ["the phases into which the crystal would decompose, in its place", "elemental Sn", "solid Ga₂O₃ from the Materials Project", "solid SnO₂ from the Materials Project"]}}, "ground_state": {"method": "r²SCAN", "program": "our DFT code", "energy_above_hull_meV_per_atom": 44, "magnetic_order": "none"}, "notes_on_the_results": {"notes": ["Aligned by the mean electrostatic potential, HSE06's valence-band top lies 0.77 eV below r²SCAN's, and its conduction-band bottom 0.21 eV above r²SCAN's, whose gap is 2.44 eV with the supercell's settings. Unless it is said below, a deep level stays put while those edges move, so its depth changes by that edge's shift.", "The level (+1/0) is shallow: no deeper state of its electron was found by a search that began in PBEsol, and a hydrogen-like model with a calculated band mass of 0.22 free-electron masses binds it by roughly 0.017 eV.", "At a charge of +1, it has 6 O at 2.04 to 2.16 Å, where In had 6 O at 2.11 to 2.27 Å.", "These energies put the crystal 42 meV per atom above its competing phases of other formulas, so it is taken as level with them, which narrows the chemical potentials' range or fixes them.", "At a charge of −1 the extra electrons spread widely from each of the search's usual starting structures that settled in PBEsol, whose conduction band lies too low. So four distorted starting structures were relaxed again at a k-point where that band lies 1.01 eV higher. None gave a settled structure with those electrons localised in the gap. A DX centre isn't ruled out.", "O₂ is taken as no richer than at 1000 K and 1 bar, and all else is at 0 K. With the Fermi level less than 3.10 eV above the valence-band top its energy is below zero, so it would form until it had pushed the Fermi level back.", "Only the nearest neighbours are listed, so longer bonds may be left out. HSE06 often makes so wide a gap too narrow, by a few tenths of an eV or, in the widest, by over 2 eV, so levels may lie further from one edge or both than is given, and one just inside the true gap may be missed. The edges' error also passes into the formation energies of charged states, and of those with a shallow or localised carrier.", "The remaining notes are on the crystal's structure and ground state.", "The crystal lies 44 meV per atom above another structure of this formula, a measured one (COD 4031807) in space group P6_3/mmc."]}, "run_times": {"this_property": ["Our DFT code, r²SCAN single point (10 atoms, 98 k-points): 7 s on 4 vCPUs (AMD EPYC).", "Our DFT code, HSE06 single point with band energies (10 atoms, 98 k-points, bands at 3 k-points): 50 s on 16 vCPUs (AMD EPYC).", "Our DFT code, r²SCAN single point with band energies (10 atoms, 196 k-points, bands at 4 k-points): 9 s on 4 vCPUs (AMD EPYC).", "Our DFT code, r²SCAN DFPT Γ-point phonons, permittivity and Born charges with their ground state (10 atoms, 5×5×5 k-mesh, further k-points of its own for the field's response): 31 s on 16 vCPUs (AMD EPYC).", "pydefect, finite-size charge corrections, 8 runs: 2 s each on 4 vCPUs (AMD EPYC), summing to 16 s.", "Its runs, timed or not, include those on the perfect crystal, and any on an element, but not those behind its hull of competing phases."]}}